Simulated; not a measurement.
{"material": "amorphous Sn₀.₆Si₀.₄O₂ on 4H-SiC", "family": "amorphous insulators on GaN and silicon carbide", "design": {"channel": "4H-SiC", "host": "Sn", "guest": "Si", "share": 0.4, "nitrogen": 0}, "what": "one periodic stack of amorphous Sn₀.₆Si₀.₄O₂ and 4H-SiC(0001), with two interfaces", "formula": "Sn21C120H24O82Si134", "method": "Quenched from the melt with the learned potential PET-MAD, and partly relaxed in r²SCAN with the channel's inner planes held. The barriers use this stack's line-up, HSE06 edges for the channel, and dielectric-dependent PBE0 edges for the vibrating glass. The channel is two mirrored halves, whose backs are capped with hydrogen and face each other across a gap.", "check_against_measurements": {"summary": "Barriers for holes were compared with 18 photoemission values from three groups, mostly of simple oxides on GaN. A change of insulator within one group's values was 0.63 eV off, against 1.03 eV for predicting no change, but among the metal oxides alone it was hardly better than predicting no change. Barriers for electrons failed the same check (1.6 eV off, no better than no change), and oxynitrides, the interface's own dipole and the other properties are unchecked.", "properties": {"barrier for holes": {"bar": "missed, with an error in a change of 0.63 eV, where 0.5 was allowed and predicting no change gives 1.03", "least_change_taken_as_resolved": "0.65 eV"}}, "failed": {"barrier for electrons": "an error in a change of 1.63 eV, against a bar of 0.50 and 1.60 for predicting no change"}}, "known_limit": "Against 12 measured cases on GaN and SiC, ten of this method's conduction edges were within about 0.8 eV, as often high as low. MgO's was about 3 eV too low, and that of an oxide of Al and Ti 1.5 eV too high. So a change in the barrier for electrons between insulators was no better than predicting none.", "caveats": ["By our own rule, a cell is partly crystallised if its cations' strongest Bragg peak is over half a perfect crystal's. Glassy ones have 0.15 to 0.4 of it, and some lie between.", "The hybrid's gaps of these glasses can miss those of real films by about 2 eV either way. Silica's is 9.9 eV against a measured 8.9 (Afanas'ev and Stesmans, 2000), and MgO's barriers on GaN are 2.3 eV for holes and 0.1 for electrons, against a measured 1.2 and 2.8 (Supardan and colleagues, 2019)."], "quench_ps": 13.8, "partly_crystallised": false, "strongest_bragg_peak_of_the_cations": 0.26, "barriers_ev": {"electrons": null, "holes": null}, "r2scan_gap_at_one_k_point_ev": 0.096, "largest_force_left_ev_angstrom": 0.056, "structure_from_learned_potential": {"lattice_angstrom": [[9.228, 5.328, 0.0], [-9.228, 5.328, 0.0], [0.0, 0.0, 47.0]], "sites_fractional": [["Si", 0.0016, 0.5005, 0.5837], ["Si", 0.169, 0.8355, 0.5845], ["Si", 0.0027, 0.0037, 0.5818], ["Si", 0.1709, 0.3383, 0.5814], ["Si", 0.3368, 0.6693, 0.5819], ["Si", 0.3272, 0.1675, 0.5846], ["Si", 0.5014, 0.5014, 0.5808], ["Si", 0.6693, 0.8379, 0.5836], ["Si", 0.5026, 0.0012, 0.585], ["Si", 0.6674, 0.3372, 0.585], ["Si", 0.834, 0.6687, 0.5835], ["Si", 0.8391, 0.1707, 0.5837], ["C", 0.1678, 0.669, 0.5701], ["C", 0.3353, 0.0032, 0.5712], ["C", 0.1672, 0.1696, 0.5686], ["C", 0.3364, 0.5028, 0.5682], ["C", 0.5032, 0.8375, 0.5695], ["C", 0.4987, 0.3317, 0.5702], ["C", 0.6684, 0.6701, 0.5694], ["C", 0.8349, 0.0025, 0.5694], ["C", 0.6694, 0.1701, 0.5715], ["C", 0.8341, 0.5016, 0.5703], ["C", 0.0019, 0.8348, 0.5702], ["C", 0.0026, 0.3359, 0.5691], ["Si", 0.1665, 0.6672, 0.5299], ["Si", 0.3338, 0.0006, 0.5305], ["Si", 0.1669, 0.1671, 0.5292], ["Si", 0.3337, 0.5004, 0.5288], ["Si", 0.5008, 0.8345, 0.5297], ["Si", 0.4996, 0.3322, 0.5299], ["Si", 0.6671, 0.6676, 0.5295], ["Si", 0.8333, 0.0005, 0.5296], ["Si", 0.667, 0.1674, 0.5306], ["Si", 0.8333, 0.5, 0.5301], ["Si", 0.0004, 0.8331, 0.5299], ["Si", 0.0, 0.3335, 0.5294], ["C", 0.1667, 0.5, 0.5162], ["C", 0.3333, 0.8333, 0.5162], ["C", 0.1667, 1.0, 0.5162], ["C", 0.3333, 0.3333, 0.5162], ["C", 0.5, 0.6667, 0.5162], ["C", 0.5, 0.1667, 0.5162], ["C", 0.6667, 0.5, 0.5162], ["C", 0.8333, 0.8333, 0.5162], ["C", 0.6667, 1.0, 0.5162], ["C", 0.8333, 0.3333, 0.5162], ["C", 0.0, 0.6667, 0.5162], ["C", 0.0, 0.1667, 0.5162], ["Si", 0.1667, 0.5, 0.4759], ["Si", 0.3333, 0.8333, 0.4759], ["Si", 0.1667, 1.0, 0.4759], ["Si", 0.3333, 0.3333, 0.4759], ["Si", 0.5, 0.6667, 0.4759], ["Si", 0.5, 0.1667, 0.4759], ["Si", 0.6667, 0.5, 0.4759], ["Si", 0.8333, 0.8333, 0.4759], ["Si", 0.6667, 1.0, 0.4759], ["Si", 0.8333, 0.3333, 0.4759], ["Si", 0.0, 0.6667, 0.4759], ["Si", 0.0, 0.1667, 0.4759], ["C", 0.1667, 0.6667, 0.4625], ["C", 0.3333, 0.0, 0.4625], ["C", 0.1667, 0.1667, 0.4625], ["C", 0.3333, 0.5, 0.4625], ["C", 0.5, 0.8333, 0.4625], ["C", 0.5, 0.3333, 0.4625], ["C", 0.6667, 0.6667, 0.4625], ["C", 0.8333, 0.0, 0.4625], ["C", 0.6667, 0.1667, 0.4625], ["C", 0.8333, 0.5, 0.4625], ["C", 0.0, 0.8333, 0.4625], ["C", 0.0, 0.3333, 0.4625], ["Si", 0.1667, 0.6667, 0.4223], ["Si", 0.3333, 0.0, 0.4223], ["Si", 0.1667, 0.1667, 0.4223], ["Si", 0.3333, 0.5, 0.4223], ["Si", 0.5, 0.8333, 0.4223], ["Si", 0.5, 0.3333, 0.4223], ["Si", 0.6667, 0.6667, 0.4223], ["Si", 0.8333, 0.0, 0.4223], ["Si", 0.6667, 0.1667, 0.4223], ["Si", 0.8333, 0.5, 0.4223], ["Si", 0.0, 0.8333, 0.4223], ["Si", 0.0, 0.3333, 0.4223], ["C", 1.0, 0.5, 0.4091], ["C", 0.1667, 0.8333, 0.4091], ["C", 0.0, 0.0, 0.4091], ["C", 0.1667, 0.3333, 0.4091], ["C", 0.3333, 0.6667, 0.4091], ["C", 0.3333, 0.1667, 0.4091], ["C", 0.5, 0.5, 0.4091], ["C", 0.6667, 0.8333, 0.4091], ["C", 0.5, 1.0, 0.4091], ["C", 0.6667, 0.3333, 0.4091], ["C", 0.8333, 0.6667, 0.4091], ["C", 0.8333, 0.1667, 0.4091], ["Si", 1.0, 0.5, 0.3688], ["Si", 0.1667, 0.8333, 0.3688], ["Si", 0.0, 0.0, 0.3688], ["Si", 0.1667, 0.3333, 0.3688], ["Si", 0.3333, 0.6667, 0.3688], ["Si", 0.3333, 0.1667, 0.3688], ["Si", 0.5, 0.5, 0.3688], ["Si", 0.6667, 0.8333, 0.3688], ["Si", 0.5, 1.0, 0.3688], ["Si", 0.6667, 0.3333, 0.3688], ["Si", 0.8333, 0.6667, 0.3688], ["Si", 0.8333, 0.1667, 0.3688], ["C", 0.1667, 0.6667, 0.3554], ["C", 0.3333, 0.0, 0.3554], ["C", 0.1667, 0.1667, 0.3554], ["C", 0.3333, 0.5, 0.3554], ["C", 0.5, 0.8333, 0.3554], ["C", 0.5, 0.3333, 0.3554], ["C", 0.6667, 0.6667, 0.3554], ["C", 0.8333, 0.0, 0.3554], ["C", 0.6667, 0.1667, 0.3554], ["C", 0.8333, 0.5, 0.3554], ["C", 0.0, 0.8333, 0.3554], ["C", 0.0, 0.3333, 0.3554], ["H", 0.1667, 0.6667, 0.3326], ["H", 0.3333, 0.0, 0.3326], ["H", 0.1667, 0.1667, 0.3326], ["H", 0.3333, 0.5, 0.3326], ["H", 0.5, 0.8333, 0.3326], ["H", 0.5, 0.3333, 0.3326], ["H", 0.6667, 0.6667, 0.3326], ["H", 0.8333, 0.0, 0.3326], ["H", 0.6667, 0.1667, 0.3326], ["H", 0.8333, 0.5, 0.3326], ["H", 0.0, 0.8333, 0.3326], ["H", 0.0, 0.3333, 0.3326], ["Si", 0.9988, 0.5088, 0.0007], ["Si", 0.1681, 0.8404, 0.9983], ["Si", 0.9991, 0.0042, 0.9979], ["Si", 0.1632, 0.3405, 0.9977], ["Si", 0.3361, 0.6744, 0.9998], ["Si", 0.3342, 0.1678, 0.998], ["Si", 0.4983, 0.5012, 0.9996], ["Si", 0.6688, 0.8383, 0.0007], ["Si", 0.5009, 0.0064, 0.9995], ["Si", 0.6742, 0.3364, 0.9988], ["Si", 0.8271, 0.6698, 0.9984], ["Si", 0.8308, 0.1653, 0.0008], ["C", 0.1678, 0.6723, 0.0133], ["C", 0.3331, 0.0032, 0.0139], ["C", 0.1676, 0.1732, 0.0116], ["C", 0.3313, 0.5029, 0.0129], ["C", 0.5022, 0.8393, 0.0137], ["C", 0.5031, 0.3351, 0.0121], ["C", 0.6629, 0.6687, 0.0141], ["C", 0.8346, 0.0017, 0.0146], ["C", 0.6671, 0.1699, 0.0142], ["C", 0.8319, 0.5055, 0.014], ["C", 0.9984, 0.8358, 0.0122], ["C", 0.9983, 0.3381, 0.0132], ["Si", 0.167, 0.668, 0.0531], ["Si", 0.3331, 0.0005, 0.0531], ["Si", 0.1668, 0.1679, 0.0522], ["Si", 0.3326, 0.5001, 0.0529], ["Si", 0.5005, 0.8345, 0.0533], ["Si", 0.5008, 0.3332, 0.0525], ["Si", 0.6662, 0.667, 0.0534], ["Si", 0.8338, 0.9999, 0.0536], ["Si", 0.6664, 0.1672, 0.0535], ["Si", 0.8327, 0.501, 0.0533], ["Si", 0.9997, 0.8339, 0.0524], ["Si", 0.0, 0.3341, 0.0531], ["C", 0.1667, 0.5, 0.0668], ["C", 0.3333, 0.8333, 0.0668], ["C", 0.1667, 1.0, 0.0668], ["C", 0.3333, 0.3333, 0.0668], ["C", 0.5, 0.6667, 0.0668], ["C", 0.5, 0.1667, 0.0668], ["C", 0.6667, 0.5, 0.0668], ["C", 0.8333, 0.8333, 0.0668], ["C", 0.6667, 1.0, 0.0668], ["C", 0.8333, 0.3333, 0.0668], ["C", 0.0, 0.6667, 0.0668], ["C", 0.0, 0.1667, 0.0668], ["Si", 0.1667, 0.5, 0.1071], ["Si", 0.3333, 0.8333, 0.1071], ["Si", 0.1667, 1.0, 0.1071], ["Si", 0.3333, 0.3333, 0.1071], ["Si", 0.5, 0.6667, 0.1071], ["Si", 0.5, 0.1667, 0.1071], ["Si", 0.6667, 0.5, 0.1071], ["Si", 0.8333, 0.8333, 0.1071], ["Si", 0.6667, 1.0, 0.1071], ["Si", 0.8333, 0.3333, 0.1071], ["Si", 0.0, 0.6667, 0.1071], ["Si", 0.0, 0.1667, 0.1071], ["C", 0.1667, 0.6667, 0.1206], ["C", 0.3333, 0.0, 0.1206], ["C", 0.1667, 0.1667, 0.1206], ["C", 0.3333, 0.5, 0.1206], ["C", 0.5, 0.8333, 0.1206], ["C", 0.5, 0.3333, 0.1206], ["C", 0.6667, 0.6667, 0.1206], ["C", 0.8333, 0.0, 0.1206], ["C", 0.6667, 0.1667, 0.1206], ["C", 0.8333, 0.5, 0.1206], ["C", 0.0, 0.8333, 0.1206], ["C", 0.0, 0.3333, 0.1206], ["Si", 0.1667, 0.6667, 0.1607], ["Si", 0.3333, 0.0, 0.1607], ["Si", 0.1667, 0.1667, 0.1607], ["Si", 0.3333, 0.5, 0.1607], ["Si", 0.5, 0.8333, 0.1607], ["Si", 0.5, 0.3333, 0.1607], ["Si", 0.6667, 0.6667, 0.1607], ["Si", 0.8333, 0.0, 0.1607], ["Si", 0.6667, 0.1667, 0.1607], ["Si", 0.8333, 0.5, 0.1607], ["Si", 0.0, 0.8333, 0.1607], ["Si", 0.0, 0.3333, 0.1607], ["C", 1.0, 0.5, 0.174], ["C", 0.1667, 0.8333, 0.174], ["C", 0.0, 0.0, 0.174], ["C", 0.1667, 0.3333, 0.174], ["C", 0.3333, 0.6667, 0.174], ["C", 0.3333, 0.1667, 0.174], ["C", 0.5, 0.5, 0.174], ["C", 0.6667, 0.8333, 0.174], ["C", 0.5, 1.0, 0.174], ["C", 0.6667, 0.3333, 0.174], ["C", 0.8333, 0.6667, 0.174], ["C", 0.8333, 0.1667, 0.174], ["Si", 1.0, 0.5, 0.2143], ["Si", 0.1667, 0.8333, 0.2143], ["Si", 0.0, 0.0, 0.2143], ["Si", 0.1667, 0.3333, 0.2143], ["Si", 0.3333, 0.6667, 0.2143], ["Si", 0.3333, 0.1667, 0.2143], ["Si", 0.5, 0.5, 0.2143], ["Si", 0.6667, 0.8333, 0.2143], ["Si", 0.5, 1.0, 0.2143], ["Si", 0.6667, 0.3333, 0.2143], ["Si", 0.8333, 0.6667, 0.2143], ["Si", 0.8333, 0.1667, 0.2143], ["C", 0.1667, 0.6667, 0.2277], ["C", 0.3333, 0.0, 0.2277], ["C", 0.1667, 0.1667, 0.2277], ["C", 0.3333, 0.5, 0.2277], ["C", 0.5, 0.8333, 0.2277], ["C", 0.5, 0.3333, 0.2277], ["C", 0.6667, 0.6667, 0.2277], ["C", 0.8333, 0.0, 0.2277], ["C", 0.6667, 0.1667, 0.2277], ["C", 0.8333, 0.5, 0.2277], ["C", 0.0, 0.8333, 0.2277], ["C", 0.0, 0.3333, 0.2277], ["H", 0.1667, 0.6667, 0.2505], ["H", 0.3333, 0.0, 0.2505], ["H", 0.1667, 0.1667, 0.2505], ["H", 0.3333, 0.5, 0.2505], ["H", 0.5, 0.8333, 0.2505], ["H", 0.5, 0.3333, 0.2505], ["H", 0.6667, 0.6667, 0.2505], ["H", 0.8333, 0.0, 0.2505], ["H", 0.6667, 0.1667, 0.2505], ["H", 0.8333, 0.5, 0.2505], ["H", 0.0, 0.8333, 0.2505], ["H", 0.0, 0.3333, 0.2505], ["O", 0.3067, 0.2904, 0.8723], ["Sn", 0.6314, 0.6617, 0.9416], ["O", 0.3497, 0.8452, 0.9192], ["O", 0.7928, 0.3774, 0.7227], ["Sn", 0.8491, 0.0699, 0.8398], ["O", 0.991, 0.0097, 0.9641], ["O", 0.4913, 0.4995, 0.9654], ["Si", 0.1602, 0.3002, 0.8748], ["O", 0.6781, 0.8499, 0.6184], ["O", 0.1244, 0.133, 0.7122], ["O", 0.1309, 0.9881, 0.6604], ["O", 0.0567, 0.7038, 0.6668], ["Si", 0.3512, 0.7055, 0.9313], ["O", 0.222, 0.8826, 0.7997], ["Sn", 0.5307, 0.7941, 0.8088], ["O", 0.5582, 0.5656, 0.6675], ["O", 0.4076, 0.2452, 0.7121], ["Sn", 0.5995, 0.8955, 0.7395], ["O", 0.1171, 0.4637, 0.8038], ["O", 0.3465, 0.6679, 0.6158], ["O", 0.9941, 0.2435, 0.7712], ["O", 0.1529, 0.3589, 0.9634], ["Sn", 0.6789, 0.3223, 0.7606], ["Sn", 0.1079, 0.9725, 0.8123], ["O", 0.8251, 0.61, 0.8129], ["O", 0.3439, 0.6811, 0.8286], ["O", 0.5334, 0.1232, 0.7442], ["Si", 0.2781, 0.2732, 0.7016], ["O", 0.6627, 0.3475, 0.6198], ["O", 0.2445, 0.9441, 0.7344], ["O", 0.0319, 0.1662, 0.6565], ["Si", 0.8568, 0.4189, 0.9449], ["O", 0.4479, 0.7356, 0.6682], ["O", 0.5099, 0.1769, 0.7951], ["O", 0.6114, 0.6684, 0.8007], ["O", 0.5514, 0.7028, 0.7209], ["Sn", 0.8454, 0.9801, 0.6443], ["O", 0.273, 0.1733, 0.8135], ["O", 0.0623, 0.6094, 0.84], ["O", 0.5739, 0.1472, 0.6795], ["O", 0.1734, 0.8396, 0.619], ["Si", 0.1777, 0.5536, 0.8334], ["O", 0.8204, 0.4903, 0.9189], ["O", 0.8387, 0.8393, 0.6718], ["O", 0.2105, 0.4924, 0.6652], ["O", 0.4583, 0.1828, 0.8523], ["O", 0.1719, 0.44, 0.858], ["Si", 0.4249, 0.2426, 0.8822], ["Si", 0.1745, 0.1428, 0.6445], ["O", 0.8308, 0.5715, 0.8666], ["Sn", 0.3918, 0.5545, 0.6432], ["O", 0.86, 0.1735, 0.6184], ["O", 0.6943, 0.9396, 0.7787], ["Si", 0.959, 0.3348, 0.7944], ["Sn", 0.6814, 0.5134, 0.6426], ["O", 0.2944, 0.1645, 0.6187], ["O", 0.9892, 0.5236, 0.9665], ["O", 0.0118, 0.0143, 0.6165], ["O", 0.7093, 0.3398, 0.9646], ["Sn", 0.9025, 0.0359, 0.7683], ["O", 0.864, 0.2392, 0.8215], ["Sn", 0.0477, 0.9325, 0.7272], ["Si", 0.6599, 0.5478, 0.801], ["O", 0.65, 0.4864, 0.7683], ["Sn", 0.7655, 0.2064, 0.6981], ["O", 0.3038, 0.4266, 0.7134], ["Si", 0.7353, 0.5267, 0.8951], ["Si", 0.443, 0.236, 0.821], ["O", 0.9329, 0.9998, 0.8108], ["Sn", 0.3443, 0.0034, 0.9404], ["Sn", 0.4061, 0.0604, 0.7068], ["O", 0.456, 0.8903, 0.7108], ["O", 0.2008, 0.5604, 0.9224], ["O", 0.9172, 0.3696, 0.6755], ["O", 0.5423, 0.4106, 0.8199], ["O", 0.5043, 0.0168, 0.9656], ["O", 0.8006, 0.662, 0.9647], ["O", 0.8276, 0.6693, 0.618], ["O", 0.3389, 0.1612, 0.9641], ["O", 0.3461, 0.692, 0.9662], ["Sn", 0.3724, 0.9857, 0.7724], ["O", 0.5068, 0.0004, 0.6193], ["O", 0.8211, 0.1516, 0.9674], ["Sn", 0.846, 0.028, 0.9375], ["O", 0.6769, 0.8404, 0.9659], ["O", 0.575, 0.3867, 0.8912], ["O", 0.8598, 0.3942, 0.7808], ["O", 0.1443, 0.6062, 0.7179], ["O", 0.9351, 0.3381, 0.9293], ["O", 0.291, 0.2745, 0.666], ["Sn", 0.0293, 0.3518, 0.6425], ["Sn", 0.5143, 0.9436, 0.6587], ["O", 0.6452, 0.9232, 0.8411], ["O", 0.1346, 0.2991, 0.9089], ["O", 0.1866, 0.3526, 0.6162], ["O", 0.9209, 0.7171, 0.719], ["O", 0.0648, 0.9887, 0.7685], ["O", 0.5038, 0.499, 0.6159], ["O", 0.7231, 0.6639, 0.9057], ["O", 0.1775, 0.8526, 0.9644], ["O", 0.4891, 0.6953, 0.9206], ["O", 0.322, 0.9287, 0.6688], ["Si", 0.1086, 0.3947, 0.9321], ["O", 0.4366, 0.8356, 0.772], ["Sn", 0.3211, 0.6169, 0.7029], ["Sn", 0.723, 0.6967, 0.7005], ["Sn", 0.959, 0.565, 0.6988], ["O", 0.3676, 0.12, 0.906], ["O", 0.7262, 0.0339, 0.6694], ["O", 0.0148, 0.8307, 0.8432], ["O", 0.7651, 0.5358, 0.6816], ["Si", 0.9373, 0.6554, 0.8404], ["O", 0.7659, 0.0953, 0.731], ["Si", 0.161, 0.856, 0.653], ["O", 0.0183, 0.1487, 0.8641], ["O", 0.8405, 0.8979, 0.7333], ["O", 0.0002, 0.4878, 0.618]]}, "structure_after_r2scan": {"lattice_angstrom": [[9.228, 5.328, 0.0], [-9.228, 5.328, 0.0], [0.0, 0.0, 47.0]], "sites_fractional": [["Si", 0.0009, 0.4958, 0.5841], ["Si", 0.1673, 0.8299, 0.584], ["Si", 0.0012, 0.9976, 0.5815], ["Si", 0.1714, 0.3359, 0.5813], ["Si", 0.3372, 0.6675, 0.5824], ["Si", 0.3256, 0.1628, 0.5845], ["Si", 0.501, 0.498, 0.5805], ["Si", 0.6671, 0.8339, 0.5833], ["Si", 0.5016, 0.9993, 0.5839], ["Si", 0.6667, 0.3328, 0.5845], ["Si", 0.8333, 0.665, 0.5832], ["Si", 0.8388, 0.1663, 0.5836], ["C", 0.1673, 0.6645, 0.5704], ["C", 0.3333, 0.9994, 0.5711], ["C", 0.1657, 0.1662, 0.5689], ["C", 0.3363, 0.501, 0.5684], ["C", 0.502, 0.8347, 0.5695], ["C", 0.4975, 0.3279, 0.5702], ["C", 0.6677, 0.6671, 0.5695], ["C", 0.8338, 0.9981, 0.5696], ["C", 0.6695, 0.167, 0.5712], ["C", 0.8341, 0.4983, 0.5704], ["C", 0.0013, 0.8303, 0.5698], ["C", 0.0022, 0.3323, 0.5693], ["Si", 0.1665, 0.6663, 0.53], ["Si", 0.3334, 0.0001, 0.5303], ["Si", 0.1666, 0.1667, 0.5292], ["Si", 0.3338, 0.5005, 0.5289], ["Si", 0.5006, 0.8339, 0.5296], ["Si", 0.4993, 0.3315, 0.5298], ["Si", 0.6672, 0.6674, 0.5294], ["Si", 0.8332, 0.9998, 0.5295], ["Si", 0.6674, 0.1671, 0.5303], ["Si", 0.8337, 0.4997, 0.5301], ["Si", 0.0003, 0.8323, 0.5297], ["Si", 0.0001, 0.3331, 0.5295], ["C", 0.1667, 0.5, 0.5162], ["C", 0.3333, 0.8333, 0.5162], ["C", 0.1667, 1.0, 0.5162], ["C", 0.3333, 0.3333, 0.5162], ["C", 0.5, 0.6667, 0.5162], ["C", 0.5, 0.1667, 0.5162], ["C", 0.6667, 0.5, 0.5162], ["C", 0.8333, 0.8333, 0.5162], ["C", 0.6667, 1.0, 0.5162], ["C", 0.8333, 0.3333, 0.5162], ["C", 0.0, 0.6667, 0.5162], ["C", 0.0, 0.1667, 0.5162], ["Si", 0.1667, 0.5, 0.4759], ["Si", 0.3333, 0.8333, 0.4759], ["Si", 0.1667, 1.0, 0.4759], ["Si", 0.3333, 0.3333, 0.4759], ["Si", 0.5, 0.6667, 0.4759], ["Si", 0.5, 0.1667, 0.4759], ["Si", 0.6667, 0.5, 0.4759], ["Si", 0.8333, 0.8333, 0.4759], ["Si", 0.6667, 1.0, 0.4759], ["Si", 0.8333, 0.3333, 0.4759], ["Si", 0.0, 0.6667, 0.4759], ["Si", 0.0, 0.1667, 0.4759], ["C", 0.1667, 0.6667, 0.4625], ["C", 0.3333, 0.0, 0.4625], ["C", 0.1667, 0.1667, 0.4625], ["C", 0.3333, 0.5, 0.4625], ["C", 0.5, 0.8333, 0.4625], ["C", 0.5, 0.3333, 0.4625], ["C", 0.6667, 0.6667, 0.4625], ["C", 0.8333, 0.0, 0.4625], ["C", 0.6667, 0.1667, 0.4625], ["C", 0.8333, 0.5, 0.4625], ["C", 0.0, 0.8333, 0.4625], ["C", 0.0, 0.3333, 0.4625], ["Si", 0.1667, 0.6667, 0.4223], ["Si", 0.3333, 0.0, 0.4223], ["Si", 0.1667, 0.1667, 0.4223], ["Si", 0.3333, 0.5, 0.4223], ["Si", 0.5, 0.8333, 0.4223], ["Si", 0.5, 0.3333, 0.4223], ["Si", 0.6667, 0.6667, 0.4223], ["Si", 0.8333, 0.0, 0.4223], ["Si", 0.6667, 0.1667, 0.4223], ["Si", 0.8333, 0.5, 0.4223], ["Si", 0.0, 0.8333, 0.4223], ["Si", 0.0, 0.3333, 0.4223], ["C", 1.0, 0.5, 0.4091], ["C", 0.1667, 0.8333, 0.4091], ["C", 0.0, 0.0, 0.4091], ["C", 0.1667, 0.3333, 0.4091], ["C", 0.3333, 0.6667, 0.4091], ["C", 0.3333, 0.1667, 0.4091], ["C", 0.5, 0.5, 0.4091], ["C", 0.6667, 0.8333, 0.4091], ["C", 0.5, 1.0, 0.4091], ["C", 0.6667, 0.3333, 0.4091], ["C", 0.8333, 0.6667, 0.4091], ["C", 0.8333, 0.1667, 0.4091], ["Si", 1.0, 0.5, 0.3688], ["Si", 0.1667, 0.8333, 0.3688], ["Si", 0.0, 0.0, 0.3688], ["Si", 0.1667, 0.3333, 0.3688], ["Si", 0.3333, 0.6667, 0.3688], ["Si", 0.3333, 0.1667, 0.3688], ["Si", 0.5, 0.5, 0.3688], ["Si", 0.6667, 0.8333, 0.3688], ["Si", 0.5, 1.0, 0.3688], ["Si", 0.6667, 0.3333, 0.3688], ["Si", 0.8333, 0.6667, 0.3688], ["Si", 0.8333, 0.1667, 0.3688], ["C", 0.1667, 0.6667, 0.3554], ["C", 0.3333, 0.0, 0.3554], ["C", 0.1667, 0.1667, 0.3554], ["C", 0.3333, 0.5, 0.3554], ["C", 0.5, 0.8333, 0.3554], ["C", 0.5, 0.3333, 0.3554], ["C", 0.6667, 0.6667, 0.3554], ["C", 0.8333, 0.0, 0.3554], ["C", 0.6667, 0.1667, 0.3554], ["C", 0.8333, 0.5, 0.3554], ["C", 0.0, 0.8333, 0.3554], ["C", 0.0, 0.3333, 0.3554], ["H", 0.1667, 0.6667, 0.3326], ["H", 0.3333, 0.0, 0.3326], ["H", 0.1667, 0.1667, 0.3326], ["H", 0.3333, 0.5, 0.3326], ["H", 0.5, 0.8333, 0.3326], ["H", 0.5, 0.3333, 0.3326], ["H", 0.6667, 0.6667, 0.3326], ["H", 0.8333, 0.0, 0.3326], ["H", 0.6667, 0.1667, 0.3326], ["H", 0.8333, 0.5, 0.3326], ["H", 0.0, 0.8333, 0.3326], ["H", 0.0, 0.3333, 0.3326], ["Si", 0.9987, 0.5068, 0.0002], ["Si", 0.1668, 0.8379, 0.9985], ["Si", 0.0005, 0.0037, 0.9979], ["Si", 0.1638, 0.3383, 0.9975], ["Si", 0.3355, 0.6719, 0.9994], ["Si", 0.3354, 0.1665, 0.9977], ["Si", 0.4979, 0.4991, 0.9993], ["Si", 0.669, 0.8358, 0.0003], ["Si", 0.5013, 0.0043, 0.9992], ["Si", 0.6745, 0.3345, 0.9987], ["Si", 0.8275, 0.6678, 0.998], ["Si", 0.8311, 0.1636, 0.0005], ["C", 0.1662, 0.6688, 0.0131], ["C", 0.3313, 0.9994, 0.0139], ["C", 0.1669, 0.1702, 0.0117], ["C", 0.3298, 0.4999, 0.0127], ["C", 0.5007, 0.8357, 0.0134], ["C", 0.5019, 0.3318, 0.0119], ["C", 0.6615, 0.6652, 0.0139], ["C", 0.8332, 0.9984, 0.0145], ["C", 0.6653, 0.1663, 0.0142], ["C", 0.8312, 0.5027, 0.0138], ["C", 0.9957, 0.8326, 0.0123], ["C", 0.997, 0.3349, 0.0129], ["Si", 0.1671, 0.6678, 0.0532], ["Si", 0.3336, 0.0005, 0.0533], ["Si", 0.1674, 0.1679, 0.0524], ["Si", 0.3329, 0.5001, 0.0529], ["Si", 0.5009, 0.8345, 0.0533], ["Si", 0.501, 0.3333, 0.0526], ["Si", 0.6666, 0.6669, 0.0534], ["Si", 0.834, 0.0, 0.0537], ["Si", 0.6667, 0.1671, 0.0536], ["Si", 0.8331, 0.5011, 0.0534], ["Si", 0.9996, 0.8336, 0.0527], ["Si", 0.0002, 0.3341, 0.053], ["C", 0.1667, 0.5, 0.0668], ["C", 0.3333, 0.8333, 0.0668], ["C", 0.1667, 1.0, 0.0668], ["C", 0.3333, 0.3333, 0.0668], ["C", 0.5, 0.6667, 0.0668], ["C", 0.5, 0.1667, 0.0668], ["C", 0.6667, 0.5, 0.0668], ["C", 0.8333, 0.8333, 0.0668], ["C", 0.6667, 1.0, 0.0668], ["C", 0.8333, 0.3333, 0.0668], ["C", 0.0, 0.6667, 0.0668], ["C", 0.0, 0.1667, 0.0668], ["Si", 0.1667, 0.5, 0.1071], ["Si", 0.3333, 0.8333, 0.1071], ["Si", 0.1667, 1.0, 0.1071], ["Si", 0.3333, 0.3333, 0.1071], ["Si", 0.5, 0.6667, 0.1071], ["Si", 0.5, 0.1667, 0.1071], ["Si", 0.6667, 0.5, 0.1071], ["Si", 0.8333, 0.8333, 0.1071], ["Si", 0.6667, 1.0, 0.1071], ["Si", 0.8333, 0.3333, 0.1071], ["Si", 0.0, 0.6667, 0.1071], ["Si", 0.0, 0.1667, 0.1071], ["C", 0.1667, 0.6667, 0.1206], ["C", 0.3333, 0.0, 0.1206], ["C", 0.1667, 0.1667, 0.1206], ["C", 0.3333, 0.5, 0.1206], ["C", 0.5, 0.8333, 0.1206], ["C", 0.5, 0.3333, 0.1206], ["C", 0.6667, 0.6667, 0.1206], ["C", 0.8333, 0.0, 0.1206], ["C", 0.6667, 0.1667, 0.1206], ["C", 0.8333, 0.5, 0.1206], ["C", 0.0, 0.8333, 0.1206], ["C", 0.0, 0.3333, 0.1206], ["Si", 0.1667, 0.6667, 0.1607], ["Si", 0.3333, 0.0, 0.1607], ["Si", 0.1667, 0.1667, 0.1607], ["Si", 0.3333, 0.5, 0.1607], ["Si", 0.5, 0.8333, 0.1607], ["Si", 0.5, 0.3333, 0.1607], ["Si", 0.6667, 0.6667, 0.1607], ["Si", 0.8333, 0.0, 0.1607], ["Si", 0.6667, 0.1667, 0.1607], ["Si", 0.8333, 0.5, 0.1607], ["Si", 0.0, 0.8333, 0.1607], ["Si", 0.0, 0.3333, 0.1607], ["C", 1.0, 0.5, 0.174], ["C", 0.1667, 0.8333, 0.174], ["C", 0.0, 0.0, 0.174], ["C", 0.1667, 0.3333, 0.174], ["C", 0.3333, 0.6667, 0.174], ["C", 0.3333, 0.1667, 0.174], ["C", 0.5, 0.5, 0.174], ["C", 0.6667, 0.8333, 0.174], ["C", 0.5, 1.0, 0.174], ["C", 0.6667, 0.3333, 0.174], ["C", 0.8333, 0.6667, 0.174], ["C", 0.8333, 0.1667, 0.174], ["Si", 1.0, 0.5, 0.2143], ["Si", 0.1667, 0.8333, 0.2143], ["Si", 0.0, 0.0, 0.2143], ["Si", 0.1667, 0.3333, 0.2143], ["Si", 0.3333, 0.6667, 0.2143], ["Si", 0.3333, 0.1667, 0.2143], ["Si", 0.5, 0.5, 0.2143], ["Si", 0.6667, 0.8333, 0.2143], ["Si", 0.5, 1.0, 0.2143], ["Si", 0.6667, 0.3333, 0.2143], ["Si", 0.8333, 0.6667, 0.2143], ["Si", 0.8333, 0.1667, 0.2143], ["C", 0.1667, 0.6667, 0.2277], ["C", 0.3333, 0.0, 0.2277], ["C", 0.1667, 0.1667, 0.2277], ["C", 0.3333, 0.5, 0.2277], ["C", 0.5, 0.8333, 0.2277], ["C", 0.5, 0.3333, 0.2277], ["C", 0.6667, 0.6667, 0.2277], ["C", 0.8333, 0.0, 0.2277], ["C", 0.6667, 0.1667, 0.2277], ["C", 0.8333, 0.5, 0.2277], ["C", 0.0, 0.8333, 0.2277], ["C", 0.0, 0.3333, 0.2277], ["H", 0.1667, 0.6667, 0.2505], ["H", 0.3333, 0.0, 0.2505], ["H", 0.1667, 0.1667, 0.2505], ["H", 0.3333, 0.5, 0.2505], ["H", 0.5, 0.8333, 0.2505], ["H", 0.5, 0.3333, 0.2505], ["H", 0.6667, 0.6667, 0.2505], ["H", 0.8333, 0.0, 0.2505], ["H", 0.6667, 0.1667, 0.2505], ["H", 0.8333, 0.5, 0.2505], ["H", 0.0, 0.8333, 0.2505], ["H", 0.0, 0.3333, 0.2505], ["O", 0.2893, 0.26, 0.8713], ["Sn", 0.6309, 0.6543, 0.941], ["O", 0.3401, 0.8316, 0.9194], ["O", 0.773, 0.3374, 0.7216], ["Sn", 0.8328, 0.0286, 0.8406], ["O", 0.9905, 0.0073, 0.9641], ["O", 0.4904, 0.4946, 0.9651], ["Si", 0.1408, 0.2649, 0.875], ["O", 0.6706, 0.8442, 0.6186], ["O", 0.1182, 0.1068, 0.713], ["O", 0.1335, 0.968, 0.6609], ["O", 0.0457, 0.6801, 0.6668], ["Si", 0.3493, 0.6951, 0.9308], ["O", 0.195, 0.8322, 0.7983], ["Sn", 0.5108, 0.7485, 0.8098], ["O", 0.5526, 0.5454, 0.6674], ["O", 0.3969, 0.2047, 0.7128], ["Sn", 0.5811, 0.854, 0.7405], ["O", 0.0949, 0.4227, 0.8031], ["O", 0.3545, 0.6714, 0.6168], ["O", 0.9755, 0.203, 0.7702], ["O", 0.1518, 0.3502, 0.9632], ["Sn", 0.6579, 0.2779, 0.7588], ["Sn", 0.0867, 0.9265, 0.8114], ["O", 0.8013, 0.5663, 0.8112], ["O", 0.321, 0.639, 0.829], ["O", 0.5128, 0.0739, 0.7443], ["Si", 0.2751, 0.2467, 0.7028], ["O", 0.6617, 0.3389, 0.6194], ["O", 0.2263, 0.9058, 0.7341], ["O", 0.0339, 0.1492, 0.6559], ["Si", 0.8553, 0.4103, 0.9444], ["O", 0.4509, 0.7178, 0.6693], ["O", 0.4839, 0.1257, 0.7955], ["O", 0.5823, 0.6181, 0.7995], ["O", 0.5487, 0.6692, 0.7217], ["Sn", 0.8471, 0.9595, 0.6439], ["O", 0.2506, 0.1254, 0.8148], ["O", 0.0348, 0.5636, 0.8392], ["O", 0.559, 0.097, 0.6808], ["O", 0.168, 0.8234, 0.6186], ["Si", 0.1532, 0.5118, 0.8327], ["O", 0.8107, 0.4716, 0.918], ["O", 0.8348, 0.8148, 0.6714], ["O", 0.2073, 0.4765, 0.6654], ["O", 0.4418, 0.1469, 0.8531], ["O", 0.1451, 0.3986, 0.8575], ["Si", 0.4064, 0.2124, 0.8818], ["Si", 0.1766, 0.1246, 0.6457], ["O", 0.8012, 0.5296, 0.8649], ["Sn", 0.3867, 0.5413, 0.6427], ["O", 0.8609, 0.1645, 0.6184], ["O", 0.6799, 0.8927, 0.7787], ["Si", 0.9381, 0.291, 0.7937], ["Sn", 0.6794, 0.5039, 0.6416], ["O", 0.2906, 0.1539, 0.6189], ["O", 0.987, 0.5187, 0.9659], ["O", 0.0073, 0.9936, 0.6164], ["O", 0.7098, 0.3331, 0.9648], ["Sn", 0.8869, 0.9962, 0.7682], ["O", 0.8462, 0.1938, 0.821], ["Sn", 0.0366, 0.9026, 0.7262], ["Si", 0.6348, 0.5004, 0.7998], ["O", 0.6244, 0.438, 0.7672], ["Sn", 0.7571, 0.1706, 0.6972], ["O", 0.3001, 0.4017, 0.714], ["Si", 0.7154, 0.4963, 0.8944], ["Si", 0.4218, 0.19, 0.8211], ["O", 0.9184, 0.964, 0.811], ["Sn", 0.335, 0.9892, 0.9407], ["Sn", 0.389, 0.0148, 0.7065], ["O", 0.4132, 0.8223, 0.7163], ["O", 0.2052, 0.5453, 0.9212], ["O", 0.908, 0.339, 0.6753], ["O", 0.52, 0.364, 0.8189], ["O", 0.4989, 0.0098, 0.9653], ["O", 0.799, 0.656, 0.9643], ["O", 0.8249, 0.6644, 0.618], ["O", 0.3372, 0.1529, 0.9639], ["O", 0.3406, 0.6822, 0.9657], ["Sn", 0.3513, 0.9384, 0.7724], ["O", 0.5032, 0.0021, 0.6185], ["O", 0.816, 0.1417, 0.9671], ["Sn", 0.8432, 0.0191, 0.9373], ["O", 0.6775, 0.8337, 0.9655], ["O", 0.5558, 0.3539, 0.8921], ["O", 0.8333, 0.3447, 0.7805], ["O", 0.1214, 0.5622, 0.7175], ["O", 0.9357, 0.3307, 0.9293], ["O", 0.2909, 0.2524, 0.6675], ["Sn", 0.0254, 0.3356, 0.6418], ["Sn", 0.5106, 0.9137, 0.6537], ["O", 0.63, 0.878, 0.8413], ["O", 0.1243, 0.2756, 0.9092], ["O", 0.1911, 0.354, 0.6164], ["O", 0.9084, 0.6855, 0.719], ["O", 0.0476, 0.9483, 0.7682], ["O", 0.5031, 0.4936, 0.6157], ["O", 0.7047, 0.6351, 0.9045], ["O", 0.1686, 0.845, 0.9645], ["O", 0.4927, 0.6945, 0.9206], ["O", 0.3147, 0.8889, 0.6683], ["Si", 0.108, 0.3813, 0.9315], ["O", 0.4215, 0.7946, 0.7744], ["Sn", 0.3089, 0.5917, 0.7036], ["Sn", 0.7155, 0.6715, 0.6999], ["Sn", 0.9445, 0.5337, 0.6981], ["O", 0.3401, 0.0916, 0.906], ["O", 0.7216, 0.0073, 0.6679], ["O", 0.99, 0.7856, 0.842], ["O", 0.755, 0.5076, 0.6807], ["Si", 0.9106, 0.6105, 0.839], ["O", 0.7424, 0.0527, 0.7302], ["Si", 0.1546, 0.8301, 0.6526], ["O", 0.9971, 0.1097, 0.8663], ["O", 0.833, 0.8699, 0.7318], ["O", 0.9997, 0.4784, 0.6185]]}, "definitions": "The barrier for holes is the channel's valence edge less the insulator's, and that for electrons is the insulator's conduction edge less the channel's. By our own rule, the glass's valence edge passes over one filled level for every 20 anions, which in oxides usually puts it 0.2 to 0.7 eV under the highest, and with nitrogen can put it further. Its conduction edge passes over up to as many empty levels that are spread over fewer than ten atoms.", "notes_on_the_results": {"why_null": "Most of this design's stacks have no gap, so charge can cross their interfaces and pin the line-up. The mean barriers are left null, as are those of each stack with no gap."}, "run_times": ["r²SCAN and HSE06 on the channel's crystal (8 atoms): 8 s on 16 vCPUs (Intel Xeon).", "melt, quench and vibrations of the glass with PET-MAD, 6 runs (111 atoms): 2,092 to 2,720 s each on 4 vCPUs (AMD EPYC).", "r²SCAN relaxation of the glass in the DFT code, 6 runs (111 atoms): 182 to 500 s each on 16 vCPUs (AMD EPYC, Intel Xeon).", "levels of the glass in the DFT code, once with HSE06 and twice with dielectric-dependent PBE0, 6 runs (111 atoms): 338 to 710 s each on 16 vCPUs (AMD EPYC, Intel Xeon).", "melt and quench of the insulator on the channel with PET-MAD, 10 runs (285 atoms): 977 to 1,738 s each on 16 vCPUs (AMD EPYC, Intel Xeon).", "r²SCAN relaxation of the stack in the DFT code, 10 runs (381 atoms): 234 to 699 s each on 16 vCPUs (Intel Xeon)."]}